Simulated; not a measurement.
{"series": "Core levels after adsorption of SiMe2Cl2 on hydroxylated amorphous oxides", "what_changes": "the oxide", "about": "These values are gathered from the members' own records, and the series may have further members that aren't given here. A pair of members is compared in the methods that have both. The methods disagree on it if two put it in opposite orders, each by more than any stated margin, and it's otherwise too close to tell if one is within that margin. Signs are counted likewise. A percentage is null where the mean size is within the margin. Agreement between methods doesn't show that they're right.", "quantities": [{"quantity": "Si 2p3/2 binding energy from the clean face's vacuum level, in eV", "methods_and_checks": ["Plane-wave PAW DFT in VASP 6.6.1, as the difference of total energies with and without a core hole, corrected on a surface for the hole's periodic images. Each functional takes the same structure, which r²SCAN+rVV10 in our DFT code relaxed, mostly from a learned potential's proposal. Each element's binding energies are tied to one measured line, so the functionals' agreement on their size shows little, and it's their changes between members that test them. The runs have a frozen core, and on our test molecules r²SCAN's 2p shifts of Al, Si, P and S were on average 6 to 7% larger than all-electron PySCF's, by up to 0.6 eV, and some metals' were off by as large a share or more. A small shift whose initial- and final-state parts nearly cancel can be off by a larger one. A member with unlike atoms of an element gives the sort that its note names. Unless the quantity names an element, that atom can be of another element from one member to the next, as the one that binds comes first. Outside metals each face has its own zero, its vacuum level, so a change of binding energy between faces includes that of their potentials, and spectra wouldn't show it as it stands. Members can differ in their site and coverage, and their own records have the known errors."], "members": [{"member": "amorphous SiO₂ with 4.1 OH per nm²", "note": "2p3/2 of Si in SiMe2Cl2 (which has no bond to the surface), bonded to 2 C and 2 Cl; its sort is unchecked against measurements", "r²SCAN": 107.72, "HSE06": 107.77, "PBEsol": 107.58}, {"member": "amorphous HfO₂ with 6.7 OH per nm²", "note": "2p3/2 of Si in SiMe2Cl2, bonded to 2 C and 2 Cl, and to O of the surface; its sort is unchecked against measurements", "r²SCAN": 106.37, "HSE06": 106.48, "PBEsol": 106.23}], "agreement": {"margin": 0.1, "all methods": {"on_each_member's_sign": {"agree": 2, "disagree": 0}, "on_each_pair's_order": {"agree": 1, "disagree": 0}}, "HSE06 against r²SCAN": {"on_each_member's_sign": {"agree": 2, "disagree": 0}, "on_each_pair's_order": {"agree": 1, "disagree": 0}, "mean_difference": 0.08, "mean_absolute_difference_as_percent_of_the_mean_size": 0.1, "mean_absolute_difference_in_changes_between_members_as_percent_of_their_mean_size": 4.4}, "PBEsol against r²SCAN": {"on_each_member's_sign": {"agree": 2, "disagree": 0}, "on_each_pair's_order": {"agree": 1, "disagree": 0}, "mean_difference": -0.14, "mean_absolute_difference_as_percent_of_the_mean_size": 0.1, "mean_absolute_difference_in_changes_between_members_as_percent_of_their_mean_size": 0.0}}}, {"quantity": "shift from free SiMe2Cl2's Si bonded to 2 C and 2 Cl, in eV", "methods_and_checks": ["Plane-wave PAW DFT in VASP 6.6.1, as the difference of total energies with and without a core hole, corrected on a surface for the hole's periodic images. Each functional takes the same structure, which r²SCAN+rVV10 in our DFT code relaxed, mostly from a learned potential's proposal. Each element's binding energies are tied to one measured line, so the functionals' agreement on their size shows little, and it's their changes between members that test them. The runs have a frozen core, and on our test molecules r²SCAN's 2p shifts of Al, Si, P and S were on average 6 to 7% larger than all-electron PySCF's, by up to 0.6 eV, and some metals' were off by as large a share or more. A small shift whose initial- and final-state parts nearly cancel can be off by a larger one. A member with unlike atoms of an element gives the sort that its note names. Unless the quantity names an element, that atom can be of another element from one member to the next, as the one that binds comes first. Outside metals each face has its own zero, its vacuum level, so a change of binding energy between faces includes that of their potentials, and spectra wouldn't show it as it stands. Members can differ in their site and coverage, and their own records have the known errors."], "members": [{"member": "amorphous SiO₂ with 4.1 OH per nm²", "note": "2p3/2 of Si in SiMe2Cl2 (which has no bond to the surface), bonded to 2 C and 2 Cl; counted from free SiMe2Cl2's Si bonded to 2 C and 2 Cl; its sort is unchecked against measurements", "r²SCAN": -0.34, "HSE06": -0.34, "PBEsol": -0.4}, {"member": "amorphous HfO₂ with 6.7 OH per nm²", "note": "2p3/2 of Si in SiMe2Cl2, bonded to 2 C and 2 Cl, and to O of the surface; counted from free SiMe2Cl2's Si bonded to 2 C and 2 Cl; its sort is unchecked against measurements", "r²SCAN": -1.69, "HSE06": -1.64, "PBEsol": -1.75}], "agreement": {"margin": 0.1, "all methods": {"on_each_member's_sign": {"agree": 2, "disagree": 0}, "on_each_pair's_order": {"agree": 1, "disagree": 0}}, "HSE06 against r²SCAN": {"on_each_member's_sign": {"agree": 2, "disagree": 0}, "on_each_pair's_order": {"agree": 1, "disagree": 0}, "mean_difference": 0.025, "mean_absolute_difference_as_percent_of_the_mean_size": 2.5, "mean_absolute_difference_in_changes_between_members_as_percent_of_their_mean_size": 3.7}, "PBEsol against r²SCAN": {"on_each_member's_sign": {"agree": 2, "disagree": 0}, "on_each_pair's_order": {"agree": 1, "disagree": 0}, "mean_difference": -0.06, "mean_absolute_difference_as_percent_of_the_mean_size": 5.9, "mean_absolute_difference_in_changes_between_members_as_percent_of_their_mean_size": 0.0}}}, {"quantity": "Cl 2p3/2 binding energy from the clean face's vacuum level, in eV", "methods_and_checks": ["Plane-wave PAW DFT in VASP 6.6.1, as the difference of total energies with and without a core hole, corrected on a surface for the hole's periodic images. Each functional takes the same structure, which r²SCAN+rVV10 in our DFT code relaxed, mostly from a learned potential's proposal. Each element's binding energies are tied to one measured line, so the functionals' agreement on their size shows little, and it's their changes between members that test them. The runs have a frozen core, and on our test molecules r²SCAN's 2p shifts of Al, Si, P and S were on average 6 to 7% larger than all-electron PySCF's, by up to 0.6 eV, and some metals' were off by as large a share or more. A small shift whose initial- and final-state parts nearly cancel can be off by a larger one. A member with unlike atoms of an element gives the sort that its note names. Unless the quantity names an element, that atom can be of another element from one member to the next, as the one that binds comes first. Outside metals each face has its own zero, its vacuum level, so a change of binding energy between faces includes that of their potentials, and spectra wouldn't show it as it stands. Members can differ in their site and coverage, and their own records have the known errors."], "members": [{"member": "amorphous SiO₂ with 4.1 OH per nm²", "note": "2p3/2 of Cl in SiMe2Cl2 (which has no bond to the surface), bonded to Si; its sort is unchecked against measurements", "r²SCAN": 205.48, "HSE06": 205.45, "PBEsol": 205.4}, {"member": "amorphous HfO₂ with 6.7 OH per nm²", "note": "2p3/2 of Cl in SiMe2Cl2, bonded to Si, and to Hf of the surface; its sort is unchecked against measurements", "r²SCAN": 202.93, "HSE06": 202.91, "PBEsol": 202.93}], "agreement": {"margin": 0.1, "all methods": {"on_each_member's_sign": {"agree": 2, "disagree": 0}, "on_each_pair's_order": {"agree": 1, "disagree": 0}}, "HSE06 against r²SCAN": {"on_each_member's_sign": {"agree": 2, "disagree": 0}, "on_each_pair's_order": {"agree": 1, "disagree": 0}, "mean_difference": -0.025, "mean_absolute_difference_as_percent_of_the_mean_size": 0.0, "mean_absolute_difference_in_changes_between_members_as_percent_of_their_mean_size": 0.4}, "PBEsol against r²SCAN": {"on_each_member's_sign": {"agree": 2, "disagree": 0}, "on_each_pair's_order": {"agree": 1, "disagree": 0}, "mean_difference": -0.04, "mean_absolute_difference_as_percent_of_the_mean_size": 0.0, "mean_absolute_difference_in_changes_between_members_as_percent_of_their_mean_size": 3.1}}}, {"quantity": "shift from free SiMe2Cl2's Cl bonded to Si, in eV", "methods_and_checks": ["Plane-wave PAW DFT in VASP 6.6.1, as the difference of total energies with and without a core hole, corrected on a surface for the hole's periodic images. Each functional takes the same structure, which r²SCAN+rVV10 in our DFT code relaxed, mostly from a learned potential's proposal. Each element's binding energies are tied to one measured line, so the functionals' agreement on their size shows little, and it's their changes between members that test them. The runs have a frozen core, and on our test molecules r²SCAN's 2p shifts of Al, Si, P and S were on average 6 to 7% larger than all-electron PySCF's, by up to 0.6 eV, and some metals' were off by as large a share or more. A small shift whose initial- and final-state parts nearly cancel can be off by a larger one. A member with unlike atoms of an element gives the sort that its note names. Unless the quantity names an element, that atom can be of another element from one member to the next, as the one that binds comes first. Outside metals each face has its own zero, its vacuum level, so a change of binding energy between faces includes that of their potentials, and spectra wouldn't show it as it stands. Members can differ in their site and coverage, and their own records have the known errors."], "members": [{"member": "amorphous SiO₂ with 4.1 OH per nm²", "note": "2p3/2 of Cl in SiMe2Cl2 (which has no bond to the surface), bonded to Si; counted from free SiMe2Cl2's Cl bonded to Si; its sort is unchecked against measurements", "r²SCAN": -0.34, "HSE06": -0.36, "PBEsol": -0.41}, {"member": "amorphous HfO₂ with 6.7 OH per nm²", "note": "2p3/2 of Cl in SiMe2Cl2, bonded to Si, and to Hf of the surface; counted from free SiMe2Cl2's Cl bonded to Si; its sort is unchecked against measurements", "r²SCAN": -2.89, "HSE06": -2.89, "PBEsol": -2.88}], "agreement": {"margin": 0.1, "all methods": {"on_each_member's_sign": {"agree": 2, "disagree": 0}, "on_each_pair's_order": {"agree": 1, "disagree": 0}}, "HSE06 against r²SCAN": {"on_each_member's_sign": {"agree": 2, "disagree": 0}, "on_each_pair's_order": {"agree": 1, "disagree": 0}, "mean_difference": -0.01, "mean_absolute_difference_as_percent_of_the_mean_size": 0.6, "mean_absolute_difference_in_changes_between_members_as_percent_of_their_mean_size": 0.8}, "PBEsol against r²SCAN": {"on_each_member's_sign": {"agree": 2, "disagree": 0}, "on_each_pair's_order": {"agree": 1, "disagree": 0}, "mean_difference": -0.03, "mean_absolute_difference_as_percent_of_the_mean_size": 2.5, "mean_absolute_difference_in_changes_between_members_as_percent_of_their_mean_size": 3.1}}}, {"quantity": "C 1s binding energy from the clean face's vacuum level, in eV", "methods_and_checks": ["Plane-wave PAW DFT in VASP 6.6.1, as the difference of total energies with and without a core hole, corrected on a surface for the hole's periodic images. Each functional takes the same structure, which r²SCAN+rVV10 in our DFT code relaxed, mostly from a learned potential's proposal. Each element's binding energies are tied to one measured line, so the functionals' agreement on their size shows little, and it's their changes between members that test them. The runs have a frozen core, and on our test molecules r²SCAN's 2p shifts of Al, Si, P and S were on average 6 to 7% larger than all-electron PySCF's, by up to 0.6 eV, and some metals' were off by as large a share or more. A small shift whose initial- and final-state parts nearly cancel can be off by a larger one. A member with unlike atoms of an element gives the sort that its note names. Unless the quantity names an element, that atom can be of another element from one member to the next, as the one that binds comes first. Outside metals each face has its own zero, its vacuum level, so a change of binding energy between faces includes that of their potentials, and spectra wouldn't show it as it stands. Members can differ in their site and coverage, and their own records have the known errors."], "members": [{"member": "amorphous SiO₂ with 4.1 OH per nm²", "note": "1s of C in SiMe2Cl2 (which has no bond to the surface), bonded to 3 H and Si; its sort is unchecked against measurements", "r²SCAN": 289.93, "HSE06": 289.96, "PBEsol": 289.94}, {"member": "amorphous HfO₂ with 6.7 OH per nm²", "note": "1s of C in SiMe2Cl2, bonded to 3 H and Si; its sort is unchecked against measurements", "r²SCAN": 288.95, "HSE06": 289.01, "PBEsol": 288.96}], "agreement": {"margin": 0.1, "all methods": {"on_each_member's_sign": {"agree": 2, "disagree": 0}, "on_each_pair's_order": {"agree": 1, "disagree": 0}}, "HSE06 against r²SCAN": {"on_each_member's_sign": {"agree": 2, "disagree": 0}, "on_each_pair's_order": {"agree": 1, "disagree": 0}, "mean_difference": 0.045, "mean_absolute_difference_as_percent_of_the_mean_size": 0.0, "mean_absolute_difference_in_changes_between_members_as_percent_of_their_mean_size": 3.1}, "PBEsol against r²SCAN": {"on_each_member's_sign": {"agree": 2, "disagree": 0}, "on_each_pair's_order": {"agree": 1, "disagree": 0}, "mean_difference": 0.01, "mean_absolute_difference_as_percent_of_the_mean_size": 0.0, "mean_absolute_difference_in_changes_between_members_as_percent_of_their_mean_size": 0.0}}}, {"quantity": "shift from free SiMe2Cl2's C bonded to 3 H and Si, in eV", "methods_and_checks": ["Plane-wave PAW DFT in VASP 6.6.1, as the difference of total energies with and without a core hole, corrected on a surface for the hole's periodic images. Each functional takes the same structure, which r²SCAN+rVV10 in our DFT code relaxed, mostly from a learned potential's proposal. Each element's binding energies are tied to one measured line, so the functionals' agreement on their size shows little, and it's their changes between members that test them. The runs have a frozen core, and on our test molecules r²SCAN's 2p shifts of Al, Si, P and S were on average 6 to 7% larger than all-electron PySCF's, by up to 0.6 eV, and some metals' were off by as large a share or more. A small shift whose initial- and final-state parts nearly cancel can be off by a larger one. A member with unlike atoms of an element gives the sort that its note names. Unless the quantity names an element, that atom can be of another element from one member to the next, as the one that binds comes first. Outside metals each face has its own zero, its vacuum level, so a change of binding energy between faces includes that of their potentials, and spectra wouldn't show it as it stands. Members can differ in their site and coverage, and their own records have the known errors."], "members": [{"member": "amorphous SiO₂ with 4.1 OH per nm²", "note": "1s of C in SiMe2Cl2 (which has no bond to the surface), bonded to 3 H and Si; counted from free SiMe2Cl2's C bonded to 3 H and Si; its sort is unchecked against measurements", "r²SCAN": -0.59, "HSE06": -0.6, "PBEsol": -0.63}, {"member": "amorphous HfO₂ with 6.7 OH per nm²", "note": "1s of C in SiMe2Cl2, bonded to 3 H and Si; counted from free SiMe2Cl2's C bonded to 3 H and Si; its sort is unchecked against measurements", "r²SCAN": -1.58, "HSE06": -1.55, "PBEsol": -1.61}], "agreement": {"margin": 0.1, "all methods": {"on_each_member's_sign": {"agree": 2, "disagree": 0}, "on_each_pair's_order": {"agree": 1, "disagree": 0}}, "HSE06 against r²SCAN": {"on_each_member's_sign": {"agree": 2, "disagree": 0}, "on_each_pair's_order": {"agree": 1, "disagree": 0}, "mean_difference": 0.01, "mean_absolute_difference_as_percent_of_the_mean_size": 1.8, "mean_absolute_difference_in_changes_between_members_as_percent_of_their_mean_size": 4.0}, "PBEsol against r²SCAN": {"on_each_member's_sign": {"agree": 2, "disagree": 0}, "on_each_pair's_order": {"agree": 1, "disagree": 0}, "mean_difference": -0.035, "mean_absolute_difference_as_percent_of_the_mean_size": 3.2, "mean_absolute_difference_in_changes_between_members_as_percent_of_their_mean_size": 1.0}}}]}